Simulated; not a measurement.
{"fragment": "SiH3", "formula": "SiH3", "covered_by": "Cl*, 14 in the cell, or 8.8 a nm²", "face": "MnP-type RhSi(011)", "about": "Part of a network of reactions for the thermal atomic layer deposition of RhSi on itself. The slab was cut from the crystal at rev-vdW-DF2's lattice (a = 5.570, b = 3.107, c = 6.393 Å), and is 7.0 Å thick, with its lowest 50% of atoms held and Si outermost. In rev-vdW-DF2 it had the lowest surface energy of 38 endings of 9 low-index faces that aren't polar, each in its smallest cell, at chemical potentials midway between those of the film's equilibria with its two neighbouring solids. In rev-vdW-DF2's tests of this slab with Cl, CO and an adatom, a finer k-mesh than the energies' moved an energy of adsorption by up to 0.02 eV (1.2%), and more held layers by 0.05 eV (3.8%), where the percentages are of those energies' mean size. The film is taken to be this form of the crystal, though it may grow in another, or be amorphous.", "method": "Plane-wave PAW DFT in our DFT code. rev-vdW-DF2 made the structures and vibrations, from starts that learned potentials proposed, and r²SCAN+rVV10, optB88-vdW and RPBE are single points on those structures. optB88-vdW is close kin to rev-vdW-DF2, so their agreement shows little. RPBE has no dispersion, so it binds large fragments too weakly, to the slab and to each other. A star marks what is adsorbed. Energies are electronic, with no zero-point energy unless they say so. PET-MAD ran with D3 dispersion. The slab is Rh48Si48, with its lowest 48 atoms held, in a cell of 1.58 nm² by 22.5 Å, with a dipole correction. Its k-mesh is 2×2 shifted for structures and 2×2 shifted for energies, which are extrapolated from a Gaussian smearing of 0.2 eV. Each energy had a search for lower electronic states. rev-vdW-DF2's also tested for a magnet, and the other methods have spin only where it found one. In a bond or a structure the slab's atoms are marked (s) and the layer's (l), and z is from the slab's highest atom under the layer alone. Atoms count as bonded within 1.22 times the sum of their covalent radii plus 0.1 Å, and hollows of different stacking aren't told apart. Wavenumbers are with the slab held still, so by the reduced mass the stretch of a bond to one of its atoms is too low, by up to about half where that atom is much the lighter. The layer is held still too, so the stretch of a heavy atom's bond to one of its light atoms can be several times too low. The layer's copies are spectators, and whatever the equation names is added to them. Every structure has that same count, which stay whole on the slab but are arranged anew, and its energy is taken against the layer alone, as its own search arranged it, which needn't be the lowest way. What is added can squeeze the spectators into the rest of a small cell, which can cost more than on a wide face at this coverage. Only a metal atom that is added, bare or in a complex, may bond to spectators, and not if one of its ligands is their like. Any other bond to one counts as another species, and so as another step. Whether such a layer would form, or last at a process's temperature, isn't tested here.", "the_layer_alone_in_rev-vdW-DF2": {"copies_by_their_bonds": {"Cl to 1 Si": 8, "Cl to 2 Rh": 6}}, "known_errors": ["Against 9 binding energies of H, O and small molecules on Ru, Rh and Ir, derived from measurements, the mean absolute error was 0.33 eV (29% of the mean size) in rev-vdW-DF2, 0.49 (43%) in r²SCAN+rVV10, 0.33 (29%) in optB88-vdW and 0.29 (25%) in RPBE. In rev-vdW-DF2, all of them were too strong. RPBE's error is mostly that of NH₃ and two alkanes, which it binds too weakly or not at all. In rev-vdW-DF2, 7 differences between them of over 0.2 eV (0.61 on average) were 25% off, and 100% had the right sign. So rev-vdW-DF2 missed our pass mark (0.2 eV and 25%, with differences under 50% off and 85% right in sign). Trends between faces are barely tested. No measured case had a halogen, a precursor or a large ligand, or was on Mo or a compound.", "That check is of clean faces. Among spectators only two values were checked, water's binding among O on Ru and CO's barrier to burning among O on Rh (with 0.44 of a layer, against the measured 0.5), and the mean absolute error was 0.18 eV (20% of the mean size) in rev-vdW-DF2, 0.33 (37%) in r²SCAN+rVV10, 0.18 (21%) in optB88-vdW and 0.27 (30%) in RPBE. These are too few for a pass.", "A lower arrangement may exist. A fragment that is no step's reactant has seldom had such a start.", "Of 161 random states and tops on covered faces, a search twice as long from another seed found one lower by over 0.1 eV for 29 (18%), by 1.12 eV at most, and only a higher one for 25. It found one for 1 of the 2 that had none.", "In 14 random cases with no spin in the narrower cells, VASP's r²SCAN+rVV10 gave the saddles' heights over their two ends within 0.008 eV of this program's on average (1.0% of their mean size), and 0.04 eV at worst."], "search": "The learned potential PET-MAD relaxed 64 starts, and then 32 changes to the lowest. Some were set aside, as it bonded to a spectator (17 starts); a spectator rose out of contact with the slab (1 start). Another learned potential relaxed the lowest again. DFT relaxed 2 of the proposed structures.", "reaction": "SiH4(g) → SiH3* + 0.5 H2(g)", "its_energy_eV": {"covered": {"rev-vdW-DF2": -0.89, "r²SCAN+rVV10": -1.01, "optB88-vdW": -0.72, "RPBE": 0.11, "range": "1.12 eV, 164% of their mean size (0.29 eV without RPBE)", "signs": "differ, but only by RPBE's"}, "clean": {"rev-vdW-DF2": -1.14, "r²SCAN+rVV10": -1.26, "optB88-vdW": -1.03, "RPBE": -0.59}}, "rise_from_the_clean_face_eV": {"rev-vdW-DF2": 0.25, "r²SCAN+rVV10": 0.25, "optB88-vdW": 0.31, "RPBE": 0.7, "range": "0.45 eV, 119% of their mean size (0.06 eV without RPBE)", "signs": "agree"}, "in_rev-vdW-DF2": {"bonded": "Si to 2 Rh; H to 1 Rh", "bonded_on_the_clean_face": "Si to 2 Rh; H to 1 Rh", "bonds_to_the_slab_Å": {"Si1–Rh(s)": [2.37, 2.51], "H2–Rh(s)": [1.69]}, "own_bonds_Å": {"Si1–H2": 1.73, "Si1–H3": 1.49, "Si1–H4": 1.48}, "bader_charge_e": 0.46, "bader_charges_e": {"Si1": 2.05, "H2": -0.36, "H3": -0.64, "H4": -0.59}, "work_function_eV": {"the_layer_alone": 6.07, "with_it": 5.96}, "wavenumbers_cm-1": "157 210 304 449 509 556 737 910 1082 1643 2134 2204", "to_the_nearest_spectators_Å": ["H2–Cl(l) 2.67", "Si1–Cl(l) 3.11", "Si1–Cl(l) 3.40"], "structure_Å": "Si1 0.00 0.00 1.01; H2 -1.72 -0.10 0.90; H3 0.52 1.36 1.35; H4 -0.10 -0.79 2.26; Rh(s) 0.84 -0.76 -1.07; Rh(s) -1.77 0.30 -0.74; Cl(l) -4.10 -0.17 2.11; Cl(l) 2.92 -0.38 2.01; Cl(l) -1.71 2.74 2.07"}, "doubts": ["Some of these results are doubtful; see the notes after them."], "notes_on_the_results": {"doubts": ["In rev-vdW-DF2 1 of 5 starts of SiH3* on the clean face didn't stay as they were. The lowest of those became SiH2* + H*, 0.12 eV below the given state, which may be short-lived."]}, "run_times": ["a search for a fragment's layers with the learned potential PET-MAD (116 atoms): 2,883 s on 16 vCPUs (AMD EPYC).", "anneals by molecular dynamics, and relaxations with a learned potential, and not DFT (110 atoms): 41 s on one shared H100.", "relaxations with a learned potential, and not DFT, 2 runs (110 to 114 atoms): 1 s each on one shared H100.", "rev-vdW-DF2 relaxation of a slab in our DFT code, 6 runs (110 to 114 atoms): 100 to 313 s each on 16 vCPUs (AMD EPYC, Intel Xeon).", "rev-vdW-DF2 single point on a slab in our DFT code, with a search for lower electronic states, 3 runs (110 to 114 atoms): 50 to 260 s each on 16 vCPUs (AMD EPYC).", "a search for a fragment's poses with the learned potential PET-MAD (100 atoms): 201 s on 16 vCPUs (Intel Xeon).", "a search for a fragment's poses among spectators with the learned potential PET-MAD (114 atoms): 402 s on 16 vCPUs (Intel Xeon).", "r²SCAN+rVV10 single point on a slab in our DFT code, with a search for lower electronic states, 2 runs (110 to 114 atoms): 142 to 178 s each on 16 vCPUs (AMD EPYC).", "optB88-vdW single point on a slab in our DFT code, with a search for lower electronic states, 2 runs (110 to 114 atoms): 42 to 85 s each on 16 vCPUs (AMD EPYC, Intel Xeon).", "RPBE single point on a slab in our DFT code, with a search for lower electronic states, 2 runs (110 to 114 atoms): 32 to 35 s each on 16 vCPUs (AMD EPYC, Intel Xeon).", "rev-vdW-DF2 force constants of an adsorbate by finite differences in our DFT code (114 atoms): 948 s on 16 vCPUs (Intel Xeon)."]}